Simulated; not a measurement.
{"formula": "Hf2Pt9Ge", "space_group": "P4/mmm", "property": "Bader charges", "method": {"name": "r²SCAN, with Bader's analysis of the density", "program": "our DFT code", "known_error": "In our tests on over 100 crystals, our DFT code's and VASP's mean charges of an element differed by 0.01 e in the median, and by about 0.3 e at most, in perchlorates, where our DFT code's match a calculation with all the electrons."}, "notes": ["Sites are numbered by element in the order of the structure's list, and are given only where an element's atoms differ by 0.05 e or more.", "A Bader charge is not an oxidation state: in a salt it's usually smaller, and in an alloy it also counts how the atoms share the space.", "Our own script averages the atoms' charges, and gives any maximum of the density on a bond between two like atoms of a non-metal or metalloid to those atoms.", "Electrons between the atoms, as in an electride, count as an atom's unless the density has a maximum there.", "The values leave out spin–orbit coupling."], "structure": {"cell": {"a": 3.985, "c": 11.952}, "sites": [["Hf", "2g", 0, 0, 0.3315], ["Pt", "1c", 0.5, 0.5, 0], ["Pt", "2e", 0, 0.5, 0.5], ["Pt", "2h", 0.5, 0.5, 0.3321], ["Pt", "4i", 0, 0.5, 0.1658], ["Ge", "1a", 0, 0, 0]], "relaxed_in": "r²SCAN", "starting_structure": "a calculated one from the Alexandria database"}, "values": {"mean_charges_e": {"Hf": 2.01, "Pt": -0.53, "Ge": 0.74}, "charges_of_unlike_sites_e": {"Pt1": -0.32, "Pt2": -0.65, "Pt3": -0.63, "Pt4": -0.47}, "mean_basin_volumes_Å3": {"Hf": 11.2, "Pt": 17.2, "Ge": 12.6}}, "ground_state": {"method": "r²SCAN", "program": "our DFT code", "energy_above_hull_meV_per_atom": 74, "magnetic_order": "none"}, "run_times": {"this_property": ["Our DFT code, r²SCAN single point with Bader charges (12 atoms, 486 k-points): 61 s on 4 vCPUs (Intel Xeon)."]}}